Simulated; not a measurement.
{"formula": "La8Au2C", "space_group": "C2/m", "property": "magnetic moments under pressure", "method": {"name": "r²SCAN, from cells of slightly less and more volume with the shape and atoms relaxed, at 0 K", "program": "dft", "known_error": "In our tests of r²SCAN on three strongly magnetic metals, the net moment's fall with pressure was within 12% of the measured one in two of them, but three times too small in YFe₂, and in 29 crystals whose d ln m/d ln V was 1 or more, another meta-GGA found no magnetic order in half, and typically differed by a factor of two in the rest."}, "notes": ["The values leave out spin–orbit coupling.", "The remaining notes are on the crystal's structure and ground state.", "r²SCAN can give a metal moments that are too large, or that the real one lacks, and can choose the wrong order."], "values": {"log_moment_slope_with_log_volume": 1.52, "hydrostatic_bulk_modulus_GPa": 25.6}, "structure": {"cell": {"a": 19.222, "b": 3.954, "c": 9.366, "beta": 94.43}, "sites": [["La", "4i", 0.0924, 0, 0.528], ["La", "4i", 0.1346, 0, 0.9863], ["La", "4i", 0.2824, 0, 0.6651], ["La", "4i", 0.4835, 0, 0.8072], ["Au", "4i", 0.3329, 0, 0.2588], ["C", "2a", 0, 0, 0]], "relaxed_in": "r²SCAN", "starting_structure": "a calculated one from the Alexandria database"}, "ground_state": {"method": "r²SCAN", "program": "dft", "energy_above_hull_meV_per_atom": 42, "magnetic_order": "antiferromagnetic"}, "notes_on_the_results": {"notes": ["With 2% less and more volume (steps of 0.02 in ln V), and the shape and atoms relaxed, in the same magnetic order, the pressure changes by +0.52 and −0.50 GPa, which is a bulk modulus of 25.6 GPa. Each 1% of volume changes a by 0.53%, b by 0.28% and c by 0.15%, and the angles too.", "The integral of the spin density's size, which is 0.46 μB per atom, changes by −3.29% when squeezed and by +2.80% when stretched, so d ln m/d ln V is 1.52."]}, "run_times": {"this_property": ["r²SCAN relaxation in a fixed cell, 7 runs (22 atoms, 135 k-points, spin-polarised): from 3.2 min to 9.1 min (both of those: 5 steps) on 16 vCPUs, summing to 44 min."]}}